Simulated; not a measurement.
{"formula": "Pd6AlTe", "space_group": "P4/mmm", "property": "plasma frequency and Fermi velocity", "method": {"name": "r²SCAN", "program": "The DFT code and BoltzTraP2 26.3.1", "known_error": "In our tests on 28 metals, its plasma frequencies missed the measured ones by 13% in the median and were mostly too high, most of all in the magnets Fe and FeSn, at 1.7 and 2.6 times the measured."}, "notes": ["BoltzTraP2 interpolated the bands from 2556 irreducible k-points. The sums over the Fermi surface are at 300 K, without spin–orbit coupling. The plasma frequency is Drude's, unscreened. All electrons are taken to have one mean free path λ, which isn't calculated. Correlations that make electrons heavier are left out."], "structure": {"cell": {"a": 3.964, "c": 7.945}, "sites": [["Pd", "1a", 0, 0, 0], ["Pd", "1b", 0, 0, 0.5], ["Pd", "4i", 0, 0.5, 0.2354], ["Al", "1c", 0.5, 0.5, 0], ["Te", "1d", 0.5, 0.5, 0.5]], "relaxed_in": "r²SCAN", "starting_structure": "a calculated one from the Alexandria database"}, "values": {"plasma_frequency_eV": 3.15, "rms_fermi_velocity_1e5_m_per_s": 3.63, "resistivity_times_mean_free_path_1e-16_ohm_m2": 19.4, "lowest_plasma_frequency_eV": 2.16, "highest_plasma_frequency_eV": 3.55, "resistivity_times_mean_free_path_along_best_axis_1e-16_ohm_m2": 15.1, "resistivity_times_mean_free_path_along_worst_axis_1e-16_ohm_m2": 46.2}, "ground_state": {"method": "r²SCAN", "program": "dft", "energy_above_hull_meV_per_atom": 64, "magnetic_order": "none"}, "notes_on_the_results": {"notes": ["The plasma frequency is 3.55 eV in the ab plane and 2.16 along c, with a root mean square of 3.15. On their own k-mesh, these sums have 0.45 states per eV and atom at the Fermi level.", "The resistivity times λ is 15.1 × 10⁻¹⁶ Ω m² in the ab plane and 46.2 along c, with a harmonic mean of 19.4."]}, "run_times": {"this_property": ["r²SCAN single point with band energies, 2 runs (8 atoms, 384 k-points): 14 s (bands at 72 k-points) and 16 s (bands at 165 k-points) on 4 vCPUs (AMD EPYC).", "r²SCAN single point with band energies, 9 runs (8 atoms, 384 k-points): from 8 s to 19 s (both of those: bands at 320 k-points) on 16 vCPUs, summing to 2.0 min.", "BoltzTraP2, band interpolation and Boltzmann transport, 5 runs (8 atoms, 6 bands): from 5 s (72 irreducible k-points) to 60 s (2,556 irreducible k-points) on 4 vCPUs (AMD EPYC), summing to 86 s.", "Together these used 41 vCPU-minutes."]}}